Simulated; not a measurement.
{"formula": "Nb3Pt", "space_group": "Pm-3n", "property": "orbital make-up of the electronic states", "method": {"name": "r²SCAN, with Löwdin's projections of the states", "program": "our DFT code", "known_error": "In our tests on 61 crystals, our DFT code and VASP agreed within 0.05 eV on a centre and 1 point on a share nine times in ten, but another choice of orbitals often changes a share by 10 to 60% of itself, and typically moves a centre by 0.1 eV, or by 0.3 for an early metal's d and 0.7 for a metal's p."}, "notes": ["Our DFT code projects the states on free atoms' orbitals, made orthogonal by Löwdin's method, and our own script averages over energy, so counts and shares are approximate.", "A shell's centre is the mean energy of the middle 80% of its filled states, over all its element's atoms, and its marks are the means around their 10% and 90% points. Its count includes its share of the bonds, so a formally empty shell has one too.", "Energies are from the Fermi level, and states are counted down to −12 eV, or −17 for Nb 4d. A shell may have gaps between its marks, so its centre is a mean and needn't be a level. Weight in a distant band can pull a mark far out, and the centre too.", "Densities of states are of both spins, and are converged to about 5%, except beside narrow peaks and in dips. Those at the Fermi level are averaged over about 0.1 eV, so beside a steep edge they take in its tail.", "The rest of the states lies in shells that aren't named, such as most elements' outer s, or in no orbital, as between the atoms. Most metals' empty p shells aren't projected on, so their neighbours' counts and shares take in part of that weight.", "These states are calculated without spin–orbit coupling, which would split Pt 5d."], "structure": {"cell": {"a": 5.171}, "sites": [["Nb", "6c", 0.25, 0, 0.5], ["Pt", "2a", 0, 0, 0]], "relaxed_in": "r²SCAN", "starting_structure": "a measured one from the Crystallography Open Database"}, "values": {"filled_shells": {"Nb 4d": {"electrons_per_atom": 4.2, "centre_eV": -2.4, "lower_mark_eV": -5.1, "upper_mark_eV": -0.6}, "Pt 5d": {"electrons_per_atom": 8.7, "centre_eV": -4.46, "lower_mark_eV": -5.3, "upper_mark_eV": -2.3}}, "states_at_the_fermi_level_per_eV_per_atom": 1.36, "mean_states_per_eV_per_atom_in_ranges_from_the_fermi_level": {"−1.5 to 0 eV": 0.8, "−0.3 to 0 eV": 0.77, "0 to 0.3 eV": 1.51, "0 to 1.5 eV": 0.87}, "shares_at_the_fermi_level_percent": {"Nb 4d": 80, "Pt 5d": 13, "the rest": 7}, "states_at_the_fermi_level_per_eV_per_atom_of_its_element": {"Nb 4d": 1.45, "Pt 5d": 0.73}}, "ground_state": {"method": "r²SCAN", "program": "our DFT code", "energy_above_hull_meV_per_atom": 0, "magnetic_order": "none"}, "notes_on_the_results": {"notes": ["Within 1.5 eV of the Fermi level the density of states, per eV and atom and averaged over about 0.1 eV, is highest (1.61) at +0.05 eV. It stays above half of that from −0.13 to +0.78 eV. Within 1.5 eV of the Fermi level it is lowest (0.39) at +1.25 eV."]}, "run_times": {"this_property": ["Our DFT code, r²SCAN single point with density of states (8 atoms, 7×7×7 k-mesh, 13×13×13 k-mesh for the density of states): 10 s on 4 vCPUs (AMD EPYC)."]}}